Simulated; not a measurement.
{"material": "amorphous Zn₇₆Mg₂₄ oxide", "nominal_atomic_percent": {"Mg": 12.0, "O": 50.0, "Zn": 38.0}, "how_its_cells_were_made": "The learned potential PET-MAD-S 1.6 cooled 6 melts of about 100 atoms (starting temperature 2200 to 2700 K) at 49 to 58 K/ps, with its pressure corrected to DFT's, to 45% of their starting temperature, and then to 300 K in a few ps. VASP, in r²SCAN+rVV10 without spin, then relaxed each glass's atoms and volume at 0 K. Springs kept the hot anions from pairing. So fast a quench leaves more disorder than a real glass has, and the composition may really crystallise or unmix.", "cell": "Number 3 of 6. One cell's values scatter about the glass's.", "atoms_in_the_cell": {"Mg": 12, "O": 50, "Zn": 38}, "structure": {"method": "A learned potential's quench, last relaxed in r²SCAN+rVV10 by our DFT code.", "cubic_cell_side_angstrom": 10.754, "positions_angstrom": {"Mg": [[3.07, 1.52, 0.93], [7.97, 4.55, 5.26], [4.59, 7.34, 2.01], [1.33, 3.61, 0.12], [1.88, 6.96, 10.65], [9.08, 1.26, 4.45], [7.46, 0.96, 1.61], [6.14, 5.75, 7.09], [10.13, 8.32, 2.47], [4.92, 3.04, 6.21], [9.6, 6.46, 0.3], [1.49, 0.0, 9.74]], "O": [[4.41, 1.63, 10.14], [7.83, 0.44, 7.84], [5.05, 4.62, 10.27], [9.19, 2.9, 5.49], [7.95, 5.33, 0.38], [4.05, 1.21, 2.72], [5.38, 5.5, 2.32], [0.48, 3.36, 8.11], [2.94, 6.45, 1.49], [1.23, 1.65, 0.1], [10.07, 2.21, 2.99], [6.63, 3.9, 6.64], [7.33, 0.83, 3.61], [2.31, 8.68, 6.28], [10.34, 10.27, 9.16], [9.3, 5.48, 6.41], [4.4, 6.44, 7.8], [8.35, 5.13, 3.37], [6.09, 10.4, 1.07], [10.37, 4.36, 0.67], [1.47, 5.58, 6.66], [2.07, 5.16, 9.85], [8.73, 8.22, 0.9], [0.42, 7.17, 1.25], [0.57, 4.84, 3.75], [5.46, 7.64, 0.14], [4.69, 3.37, 4.34], [2.27, 0.48, 7.92], [6.52, 6.17, 5.18], [2.69, 3.37, 1.68], [3.6, 3.51, 7.54], [3.8, 6.74, 4.75], [10.34, 0.07, 5.61], [9.78, 8.38, 7.01], [0.18, 10.01, 1.77], [5.34, 1.41, 7.11], [4.86, 9.61, 8.57], [3.37, 8.87, 2.82], [8.45, 2.91, 8.84], [8.8, 8.58, 3.92], [7.03, 6.76, 8.49], [1.92, 8.52, 9.35], [6.65, 2.75, 1.61], [0.64, 7.62, 4.1], [6.17, 8.24, 3.01], [3.0, 10.35, 0.38], [8.95, 0.83, 0.47], [10.19, 6.62, 9.18], [6.24, 9.31, 5.69], [1.86, 2.3, 5.2]], "Zn": [[0.21, 3.08, 4.56], [7.07, 2.27, 7.58], [3.71, 4.91, 8.87], [2.96, 2.69, 3.54], [2.49, 8.29, 4.42], [5.32, 7.86, 5.04], [0.65, 5.3, 8.48], [6.43, 6.01, 10.27], [9.85, 4.19, 2.51], [3.78, 1.68, 8.3], [1.41, 6.13, 2.6], [9.57, 3.61, 7.26], [5.73, 2.07, 3.3], [10.69, 1.24, 1.46], [6.06, 10.39, 7.2], [9.33, 10.23, 7.27], [7.06, 4.65, 1.99], [1.95, 9.4, 1.65], [10.31, 8.84, 5.19], [4.8, 10.4, 10.34], [1.86, 3.61, 6.76], [4.97, 5.27, 4.18], [9.65, 9.72, 0.17], [9.03, 1.1, 9.33], [6.9, 8.59, 1.08], [2.94, 6.79, 6.59], [0.29, 8.31, 8.45], [8.79, 6.81, 7.75], [4.66, 10.19, 2.4], [3.9, 4.79, 1.2], [8.92, 3.86, 10.35], [7.18, 9.7, 4.07], [5.61, 2.89, 0.04], [5.33, 7.8, 8.9], [1.28, 0.71, 6.31], [0.11, 6.01, 5.31], [3.04, 9.36, 7.9], [7.68, 6.98, 3.77]]}}, "density": {"method": "The volume that VASP's r²SCAN+rVV10 gave after the learned potential's quench.", "known_error": "It was 4% from the measured density (root mean square) in 45 oxide glasses and dense films.", "g_per_cm3": 4.77}, "thermal_conductivity": {"method": "Calculated by the harmonic theory of Allen and Feldman, in r²SCAN+rVV10 without spin, by our plane-wave PAW DFT code. That relaxed the cell's atoms again at its volume, to 0.003 eV/Å, and found its force constants by perturbation theory, at 500 eV and Γ. They were interpolated to 4×4×4 wavevectors, with the long-ranged forces of the Born charges. A mode's diffusivity sums its couplings to the others by the heat flux, and we gave that sum's delta function a Gaussian's standard deviation of 1.1 meV, which is four spacings of the lower half of the modes. The modes have Bose–Einstein statistics, and the structure is frozen at every temperature. Anharmonicity, the long free paths of sound waves, any electrons' heat and a film's interfaces are left out.", "known_error": "It usually reads low, and it failed its check on films. For about 55 bulk oxide glasses at room temperature, it gave a median 0.8 of the measured value, and 0.65 to 1.1 for eight in ten. About a quarter of those were measured as diffusivities, which we multiplied by our own heat capacities. For 19 oxide and nitride films the median was 0.8 too, but that range was 0.5 to 1.6, and it predicted the changes between one laboratory's films no better than assuming none. In–Zn and In–Ga–Zn oxides read 0.45 to 0.75, and no oxide of Hf or Zr could be checked. Other temperatures are nearly unchecked, and the cold values can be much lower still, as Si₃N₄'s was at 100 K.", "at_300_k_w_per_m_k": 0.768, "along_x_y_and_z_at_300_k_w_per_m_k": [0.74, 0.805, 0.757], "by_temperature_w_per_m_k": {"100 K": 0.443, "150 K": 0.574, "200 K": 0.664, "250 K": 0.726, "300 K": 0.768, "400 K": 0.818, "500 K": 0.845, "600 K": 0.861}}, "dielectric_response": {"method": "Perturbation theory in r²SCAN+rVV10 by our DFT code, on a shifted 2×2×2 mesh, with the ions' part from the harmonic modes at Γ. One soft mode can dominate that part in a cell.", "known_error": "These weren't themselves checked against measurements. In 356 oxide cells both constants were a median 2% above those of a method in VASP, whose static constant erred by about 25% against measured oxides. That one was 1.6 to 1.8 times too high for five of nine films with much La or Zr, and only 0.4 to 0.6 of the four highest measured constants, those of Nb₂O₅, SrTa₂O₆, LaLuO₃ and a bismuth borate.", "electronic_dielectric_constant": 3.83, "static_dielectric_constant": 11.4, "mean_born_charges_e": {"Mg": 1.95, "O": -1.98, "Zn": 1.99}}, "run_times": ["r²SCAN+rVV10 relaxation, perturbation theory with a field and Allen–Feldman sums in our DFT code (100 atoms): 577 s on 16 vCPUs (AMD EPYC)."]}